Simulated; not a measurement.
{"formula": "BiMn2O5", "space_group": "Pbam", "property": "relaxed structure and ground state", "method": {"name": "PBE", "program": "dft", "in_general": "The crystal is relaxed with density functional theory in a plane-wave PAW code, using PBE, a GGA functional, with spin. DFT starts from a learned potential's guess (PET-MAD or PET-OMat) where that lies near the starting structure, and from the starting structure too where the guess goes far. A few collinear magnetic orders are tried wherever a moment survives, and the relaxation keeps the starting symmetry unless such an order lowers it. All this is at 0 K, for perfectly ordered crystals, without zero-point energy, spin–orbit coupling, a Hubbard U or long-range dispersion forces.", "caveats": ["Spin–orbit coupling, which is left out, may narrow or close this gap. In our tests on 266 insulators with bismuth, pooled over methods from PBE and r²SCAN to hybrids and G₀W₀, it took 0.45 eV off the gap in the median, and up to 1.7."]}, "caution": "Some of these results are doubtful; see the notes after them.", "structure": {"cell": {"a": 7.594, "b": 8.615, "c": 5.766}, "sites": [["Bi", "4g", 0.1563, 0.3319, 0], ["Mn", "4e", 0, 0, 0.261], ["Mn", "4h", 0.0976, 0.6472, 0.5], ["O", "4f", 0, 0.5, 0.2859], ["O", "4g", 0.1539, 0.0538, 0], ["O", "4h", 0.1474, 0.0709, 0.5], ["O", "8i", 0.1086, 0.7977, 0.255]], "relaxed_in": "PBE", "starting_structure": "a measured one from the Crystallography Open Database", "before_relaxation": {"space_group": "Pbam", "cell": {"a": 7.54, "b": 8.534, "c": 5.766}, "sites": [["Bi", "4g", 0.1597, 0.3357, 0], ["Mn", "4e", 0, 0, 0.262], ["Mn", "4h", 0.093, 0.646, 0.5], ["O", "4f", 0, 0.5, 0.281], ["O", "4g", 0.147, 0.075, 0], ["O", "4h", 0.147, 0.082, 0.5], ["O", "8i", 0.114, 0.824, 0.25]]}}, "values": {"volume_Å3_per_atom": 11.79, "density_g_per_cm3": 7.02, "formation_energy_eV_per_atom": -1.588, "band_gap_eV": 0.89, "least_direct_gap_eV": 0.91, "magnetic_order": "antiferromagnetic", "net_spin_moment_μB_per_formula_unit": 0.0, "largest_atomic_spin_moment_μB": 3.0}, "measured": ["Measured at an unlisted temperature: a = 7.540 Å, b = 8.534 Å and c = 5.766 Å (Niizeki and Wachi, Zeitschrift für Kristallographie 127, 173, 1968; COD 9008146). The relaxed volume is 1.7% larger. In the measured cell, the relaxed fractional coordinates put every atom within 0.23 Å of its measured place. One Mn atom's 5 nearest O in the measured crystal lie at a mean of 2.01 Å, and in the relaxed one the same atoms lie at a mean of 1.94 Å. Either the calculation or the measurement may be at fault, since published coordinates are often much less sure than the cell."], "notes_on_the_results": {"notes": ["Relaxed BiMn₂O₅: space group Pbam, 32 atoms in the primitive cell, 11.79 Å³ per atom, 7.02 g/cm³", "Neighbours: Bi has 8 O at 2.33 to 2.73 Å. Mn1 has 6 O (2 at 1.88, 2 at 1.93 and 2 at 1.96 Å) [MnO₆ octahedron, angles 80 to 98°]. Mn2 has 5 O (4 at 1.92 and 1 at 2.05 Å) [MnO₅ square pyramid]. O1 and O2 have 2 Mn at 1.92 to 1.96 Å (100° apart) and 2 Bi at 2.39 to 2.49 Å. O3 has 3 Mn (2 at 1.88 and 1 at 2.05 Å). O4 has 2 Mn at 1.92 and 1.93 Å (125° apart) and 2 Bi at 2.33 and 2.73 Å. The shortest Mn–Mn distance is 2.76 Å, Bi–Mn 3.34 Å and Bi–Bi 3.74 Å.", "DFT ends in this structure both from the starting structure and from a learned potential's guess.", "Formation energy: −1.588 eV per atom, from rhombohedral Bi (space group R-3m), α-Mn (space group I-43m, taken as ferrimagnetic, unlike the real metal) and O₂ molecules.", "Magnetism: antiferromagnetic, with no net moment. Spins are parallel out to 2.76 Å, and opposed in all of the Mn2–Mn2 pairs at 2.94 Å and in all of the Mn1–Mn1 pairs at 3.01 Å. The moments within atomic spheres, whose radii are about 0.4 of each atom's shortest bond and so grow with it, are Mn1 ±2.25; Mn2 ±3.00 and ±2.97 μB.", "This is the lowest state found from 50 collinear starts. On the structure relaxed from parallel spins, rougher runs with fewer k-points give the states these energies in meV per Mn, by the share of pairs that are opposed: this order (none of Mn1–Mn1 at 2.79 Å, all of Mn2–Mn2 at 2.95 Å, all of Mn1–Mn1 at 3.01 Å and all of Mn1–Mn2 at 3.63 Å), −52; all of Mn1–Mn1 at 2.79 Å, all of Mn2–Mn2 at 2.95 Å, none of Mn1–Mn1 at 3.01 Å, half of Mn1–Mn2 at 3.63 Å and none of Mn2–Mn2 at 4.19 Å, −43; all of Mn1–Mn1 at 2.79 Å, all of Mn2–Mn2 at 2.95 Å, none of Mn1–Mn1 at 3.01 Å, half of Mn1–Mn2 at 3.63 Å and all of Mn2–Mn2 at 4.19 Å, −43; parallel, 0. With each relaxed and with the full k-points, this state lies 61 meV per Mn below parallel spins. The list leaves out further states, from −41 up.", "This order shifts atoms by up to 0.01 Å, which is averaged out in the structure above.", "Band gap (PBE): 0.89 eV, indirect. The least direct gap is 0.91 eV. That is in the zone of the magnetic cell, which is twice as large as the crystal's primitive cell and folds its bands. Spin–orbit coupling, which is left out, may narrow or close this gap. In our tests on 266 insulators with bismuth, pooled over methods from PBE and r²SCAN to hybrids and G₀W₀, it took 0.45 eV off the gap in the median, and up to 1.7."]}, "run_times": {"this_calculation": ["The learned potential PET-OMat, first guess at the structure, which DFT may not use (32 atoms): 13 s on 4 vCPUs (AMD EPYC).", "PBE single point, 32 runs (32 atoms, spin-polarised): from 23 s (24 k-points) to 57 s (36 k-points, light settings) on 4 vCPUs (AMD EPYC), summing to 23 min.", "PBE single point, 29 runs (spin-polarised): from 8 s (32 atoms, 54 k-points, light settings) to 54 s (64 atoms, 75 k-points) on 16 vCPUs, summing to 13 min.", "PBE relaxation, 7 runs (spin-polarised): from 32 s (32 atoms, 48 k-points, 6 steps) to 1.8 min (64 atoms, 18 k-points, 8 steps) on 16 vCPUs, summing to 7.2 min.", "PBE single point with band energies, 2 runs (64 atoms, 75 k-points, spin-polarised): 71 s (bands at 16 k-points) and 2.1 min (bands at 52 k-points) on 16 vCPUs (AMD EPYC).", "Together these used 7.9 vCPU-hours."]}}